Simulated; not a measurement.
{"formula": "Y3SnS2", "space_group": "Immm", "property": "electric field gradients and quadrupole couplings", "method": {"name": "r²SCAN", "program": "dft", "known_error": "In our tests on 74 crystals, 83 quadrupole couplings of various elements lay typically 10% from the measured ones, and within 25% four times in five, though small ones can be far off."}, "notes": ["The gradients are for atoms at rest. Vzz is the tensor's principal value of largest size. A coupling is the size of eQVzz/h, for the isotope's tabulated quadrupole moment Q (Stone, IAEA, INDC(NDS)-0833, 2021). A site's number counts its element's sites in the structure's order.", "Spin–orbit coupling is left out, which can move the gradients at and beside Sn. In our tests it moved some heavy elements' by next to nothing, and Bi's in Bi₂Se₃ by over half."], "caution": "Some of these results are doubtful; see the notes after them.", "values": {"sites": {"Y1": {"Vzz_1e21_V_per_m2": -8.4, "asymmetry": 0.06}, "Y2": {"Vzz_1e21_V_per_m2": 6.14, "asymmetry": 0.21}, "Sn": {"Vzz_1e21_V_per_m2": 1.6, "asymmetry": 0.95}, "S": {"Vzz_1e21_V_per_m2": -0.99, "asymmetry": 0.15, "Vzz_axis": "along c", "isotope": "33S", "quadrupole_coupling_size_MHz": 1.66, "highest_NQR_line_MHz": 0.832}}}, "structure": {"cell": {"a": 4.086, "b": 5.825, "c": 12.251}, "sites": [["Y", "2a", 0, 0, 0], ["Y", "4i", 0, 0, 0.3231], ["Sn", "2d", 0.5, 0, 0.5], ["S", "4j", 0.5, 0, 0.1647]], "relaxed_in": "r²SCAN", "starting_structure": "a guess, made by putting other elements into another crystal's structure, and relaxing or resizing it with learned potentials"}, "ground_state": {"method": "r²SCAN", "program": "dft", "energy_above_hull_meV_per_atom": 55, "magnetic_order": "none"}, "notes_on_the_results": {"notes": ["By Löwdin's projections, S's p orbital along the axis of Vzz holds 1.60 electrons, and the two across it 1.59 each on average. These counts move charge from anions to cations, so they compare only between sites with like neighbours, and to about 0.03 electron. In our tests an imbalance of under 0.2 electron followed the gradient poorly.", "At Y1, Y2 and Sn, a coarser mesh of k-points may change the gradient by up to a quarter, or by 0.04 × 10²¹ V/m² where it is small.", "Where the asymmetry is near 1, Vzz's sign and axis say little.", "The remaining notes are on the crystal's structure and ground state.", "Learned potentials relaxed some other structures of this formula and put them higher, and DFT didn't calculate them, so one may still be lower."]}, "run_times": {"this_property": ["r²SCAN single point with electric field gradients (6 atoms, 2,880 k-points): 12 s on 16 vCPUs (AMD EPYC).", "r²SCAN single point with electric field gradients (6 atoms, 1,296 k-points): 11 s on 4 vCPUs (AMD EPYC).", "r²SCAN single point (6 atoms, 576 k-points): 17 s on 4 vCPUs (AMD EPYC).", "Together these used 5.1 vCPU-minutes."]}}